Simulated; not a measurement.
{"formula": "BiSb3Te6", "space_group": "P2_1/m", "property": "large polarons", "method": {"name": "r²SCAN+rVV10, by Fröhlich's model and Feynman's solution of it, from the band masses, the Born charges and the vibrations at Γ, with the response to a field in r²SCAN", "program": "dft", "known_error": "In our tests on six simple semiconductors and halides, the electrons' coupling lay within 20% of the value that follows from measurements in five (listed by Devreese, arXiv:cond-mat/0004497) and was half of it in CuCl (whose measured phonon we took from memory), and holes, edges of d or f bands and compounds of Pb, Bi or Po weren't tested."}, "notes": ["Spin–orbit coupling is left out. Where an edge is made of the levels of Bi or Sb or Te, other than s levels, it can change that carrier's mass severalfold, and the other values change with the mass.", "Masses are in electron masses, at the polar phonons' energy from each band edge, and α is the Fröhlich coupling. The model leaves out short-range forces, which can trap a carrier whatever its α.", "Here k is in the reciprocal vectors of the cell that is given.", "The remaining notes are on the crystal's structure and ground state.", "Without spin–orbit coupling, the gap in r²SCAN+rVV10 of a compound of Pb, Bi or Po can be far wider than the real one, as it is in PbTe and Bi₂Te₃.", "With spin–orbit coupling a gap in r²SCAN+rVV10 is usually too narrow, so it needn't be nearer the real one than the gap without."], "caution": "Some of these results are doubtful; see the notes after them.", "values": {"electron_frohlich_coupling": null, "electron_polaron_binding_meV": null, "electron_polaron_mass_m_e": null, "hole_frohlich_coupling": null, "hole_polaron_binding_meV": null, "hole_polaron_mass_m_e": null, "mean_longitudinal_polar_phonon_meV": null}, "structure": {"cell": {"a": 12.607, "b": 4.279, "c": 13.454, "beta": 106.85}, "sites": [["Bi", "2e", 0.1698, 0.25, 0.4765], ["Sb", "2e", 0.3565, 0.25, 0.9419], ["Sb", "2e", 0.5819, 0.25, 0.6393], ["Sb", "2e", 0.9349, 0.25, 0.1613], ["Te", "2e", 0.1313, 0.25, 0.9904], ["Te", "2e", 0.2493, 0.25, 0.2864], ["Te", "2e", 0.5726, 0.25, 0.8914], ["Te", "2e", 0.6163, 0.25, 0.4386], ["Te", "2e", 0.7408, 0.25, 0.226], ["Te", "2e", 0.9927, 0.25, 0.6297]], "relaxed_in": "r²SCAN+rVV10", "starting_structure": "a calculated one from the Alexandria database"}, "ground_state": {"method": "r²SCAN+rVV10", "program": "dft", "energy_above_hull_meV_per_atom": 38, "magnetic_order": "none"}, "notes_on_the_results": {"notes": ["A polar vibration is so soft that the coupling depends on small errors in the forces. The lowest polar one lies at 18 cm⁻¹, and its kinetic energy is 57% Te and 37% Sb. Adding (2.5 meV)² to the square of each vibration's energy changes the coupling by more than our limit of 8%.", "ε∞ is 22.65 and ε₀ is 65.9, and 1/ε∞ − 1/ε₀, as a mean over directions, is 0.0286. The longitudinal polar modes that screen most lie between 5 and 19 meV. One mean stands for them only roughly. Of all this, only ε∞ counts as a value.", "Electrons, at a point near k = (0.07, 0, −0.3): the conductivity mass is 0.22, and α uses ⟨√m⟩² = 0.23. Summed over the polar modes, α is 0.49, and with a mean phonon of 12 meV the length √(ħ/2mω) is 38.0 Å. The polaron is bound by 5.7 meV, and its mass is 0.23. At 0.28 Å⁻¹ from this edge the band is still within 0.05 eV of it, where even the heaviest fitted mass would put it 0.74 eV away. So the band is flatter along that way than the model takes it to be, or has another valley there, and these carriers' values are rough. None of these numbers for the electrons counts as a value, since they rest on that soft vibration.", "Holes, at a point near k = (0.5, 0.15, −0.5): the conductivity mass is 0.35, and α uses ⟨√m⟩² = 0.42. Summed over the polar modes, α is 0.67, and with a mean phonon of 11 meV the length √(ħ/2mω) is 28.2 Å. The polaron is bound by 7.7 meV, and its mass is 0.41. With the band's anisotropy, the coupling is taken to add to the polaron's mass as α = 0.86 would in a round band. By direction and band, the masses run from about 0.22 to 2.3 or more, so one mass stands for them only roughly. None of these numbers for the holes counts as a value, since they rest on that soft vibration.", "The lowest vibration at Γ, at 18 cm⁻¹, is too near zero to tell whether the crystal would distort.", "With so narrow a calculated gap, ε∞ and a light band's mass can be far off, and the polarons' values with them.", "The remaining notes are on the crystal's structure and ground state.", "The crystal lies 38 meV per atom above another structure of this formula, one from the Materials Project in space group Cm."]}, "run_times": {"this_property": ["r²SCAN+rVV10 finite-difference Γ-point phonons with their ground state, 2 runs (20 atoms): 18 min (56 k-points) and 69 min (224 k-points) on 16 vCPUs (Intel Xeon).", "r²SCAN DFPT permittivity and Born charges with their ground state (20 atoms, 56 k-points, 336-point k-mesh for the density and further k-points of its own for the field's response): 30 min on 32 vCPUs (Intel Xeon).", "r²SCAN+rVV10 single point with band energies, 5 runs (20 atoms, 36 k-points): from 10 s (bands at 1 k-point) to 2.2 min (bands at 197 k-points) on 16 vCPUs (Intel Xeon), summing to 5.4 min.", "Together these used 40 vCPU-hours."]}}